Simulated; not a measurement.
{"formula": "Rb3Cu2MnBr8", "space_group": "P-3m1", "property": "plasma frequency and Fermi velocity", "method": {"name": "r²SCAN+U+rVV10 (U = 1.7 eV on Mn)", "program": "The DFT code and BoltzTraP2 26.3.1", "known_error": "In our tests on 28 metals, its plasma frequencies missed the measured ones by 13% in the median and were mostly too high, most of all in the magnets Fe and FeSn, at 1.7 and 2.6 times the measured."}, "notes": ["BoltzTraP2 interpolated the bands from 182 irreducible k-points. The sums over the Fermi surface are at 300 K, without spin–orbit coupling. The plasma frequency is Drude's, unscreened. All electrons are taken to have one mean free path λ, which isn't calculated. Correlations that make electrons heavier are left out.", "These figures depend on the U, and this method can leave a real Mott insulator metallic.", "These are the figures of the magnetic order that is given, and can change much with that order.", "The remaining notes are on the crystal's structure and ground state.", "r²SCAN binds monovalent Cu in halides too weakly against divalent Cu and the metal, by 0.3 to 0.5 eV for each Cu atom in our tests against measurement. So it makes the real CuCl, CuBr and CuI unstable, and halides with less Cu too stable.", "r²SCAN+U+rVV10 can choose the wrong magnetic order, or give one to a crystal that really has none."], "caution": "Some of these results are doubtful; see the notes after them.", "structure": {"cell": {"a": 7.333, "c": 9.461}, "sites": [["Rb", "1a", 0, 0, 0], ["Rb", "2d", "1/3", "2/3", 0.3788], ["Cu", "2d", "1/3", "2/3", 0.7955], ["Mn", "1b", 0, 0, 0.5], ["Br", "2d", "1/3", "2/3", 0.0373], ["Br", "6i", 0.1636, 0.8364, 0.6729]], "relaxed_in": "r²SCAN+U+rVV10 (U = 1.7 eV on Mn)", "starting_structure": "a calculated one from the Alexandria database"}, "values": {"plasma_frequency_eV": 0.64, "rms_fermi_velocity_1e5_m_per_s": 1.38, "resistivity_times_mean_free_path_1e-16_ohm_m2": 182, "lowest_plasma_frequency_eV": 0.09, "highest_plasma_frequency_eV": 0.78, "resistivity_times_mean_free_path_along_best_axis_1e-16_ohm_m2": 122, "resistivity_times_mean_free_path_along_worst_axis_1e-16_ohm_m2": null, "spin_polarisation_of_current_percent": 100}, "ground_state": {"method": "r²SCAN+U+rVV10", "program": "dft", "energy_above_hull_meV_per_atom": 52, "magnetic_order": "ferrimagnetic", "kind_of_order_is_decided_in_this_method": false}, "notes_on_the_results": {"notes": ["The plasma frequency is 0.78 eV in the ab plane and 0.09 along c, with a root mean square of 0.64.", "The resistivity times λ is 122 × 10⁻¹⁶ Ω m² in the ab plane and 5900 along c, with a harmonic mean of 182. A product of over 999 isn't given as a value, since it is only rough, and the k-mesh's noise can make it far too low.", "The mean plasma frequency is 0.64 eV for the majority spin and 0.00 eV for the minority spin, which add in squares. In these sums the two spins have 0.26 and 0.00 states per eV and atom. With one relaxation time, the current's spin polarisation is 100%, in favour of the majority spin.", "A plasma frequency under 0.2 eV may be mostly the k-mesh's noise.", "The remaining notes are on the crystal's structure and ground state.", "The magnetic order is undecided, since the lowest states are too close to rank with confidence.", "The Mn ions lie on a symmetry axis and, by a rough count from the net moment, may have their d level partly filled. Uniform strains that split it led to no clearly lower state, but no run started from a Jahn–Teller distortion that alternates from ion to ion. So r²SCAN+U+rVV10 could have missed a gap that needs such a distortion, or an order of the orbitals or charges.", "The ground state's Fermi level lies about 0.2 eV below a gap of about 2.5 eV, with 1 hole between them for every 14 atoms.", "The crystal comes out as a metal with its U, which suits insulators: a U favours moments, and an order of charges or orbitals that would open a gap can be missed."]}, "run_times": {"this_property": ["r²SCAN+U+rVV10 single point with band energies, 5 runs (14 atoms, 288 k-points, spin-polarised): from 15 s (bands at 62 k-points) to 96 s (bands at 320 k-points) on 16 vCPUs, summing to 5.6 min.", "BoltzTraP2, band interpolation and Boltzmann transport, 3 runs (14 atoms): from 3 s (7 bands, 31 irreducible k-points) to 5 s (8 bands, 182 irreducible k-points) on 4 vCPUs, summing to 11 s.", "Together these used 90 vCPU-minutes."]}}